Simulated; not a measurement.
{"formula": "La3SnO6", "space_group": "Cmc2_1", "property": "Seebeck coefficient against doping and temperature", "of": {"carriers": "electrons"}, "method": {"name": "Boltzmann equation at a constant relaxation time, on r²SCAN's bands with spin–orbit coupling", "program": "The DFT code and BoltzTraP2 26.3.1", "known_error": "In our tests on six undoped semimetals at 300 K, it had the wrong sign in four, and missed the measured coefficients by 9 to 177 μV/K. In later tests with the DFT code on ScAs and WSi₂, whose bands overlap by over 1 eV, it had the right signs, and missed their small coefficients by up to 7 μV/K. In our tests on 18 doped crystals with gaps under 1 eV in r²SCAN, it missed 76 measured coefficients by 24 μV/K in the median, and nine in ten by under 100. The valence and conduction bands come so close near the Fermi level that the interpolation may not follow them, which our checks wouldn't show. That can put the mean conductivities about 10% off, the first set's mean coefficients about 10% or 10 μV/K, whichever is more, and the other values perhaps further."}, "notes": ["Each mass is that of one parabolic band with as many electrons and the same conductivity or Seebeck coefficient. Those are of the electrons alone, and count the undoped crystal's own among them. The Seebeck mass is null where no such band was found.", "While one sign of carrier conducts, the coefficient depends on how the relaxation time changes with energy, and not on its length. The second set of values has scattering in proportion to the density of states, which in doped crystals missed measurements by more, nearly always falling short, and sometimes had the wrong sign. Among undoped semimetals it had the measured sign in CoSi, NbP, NbAs, TaAs and ScAs, but on r²SCAN's bands not in Fe₂VAl.", "Doping only moves the Fermi level in the static crystal's bands, which is crude at 10²¹ per cm³. Phonon drag and polarons are left out, and whether the crystal can be so doped or so heated isn't calculated."], "caution": "Some of these results are doubtful; see the notes after them.", "structure": {"cell": {"a": 9.49, "b": 11.815, "c": 5.884}, "sites": [["La", "4a", 0, 0.1029, 0], ["La", "8b", 0.1983, 0.3914, 0.0483], ["Sn", "4a", 0, 0.335, 0.5611], ["O", "4a", 0, 0.273, 0.2232], ["O", "4a", 0, 0.4793, 0.7962], ["O", "8b", 0.1515, 0.2461, 0.7365], ["O", "8b", 0.1596, 0.0117, 0.2748]], "relaxed_in": "r²SCAN", "starting_structure": "a calculated one from the Alexandria database"}, "values": {"net_doping_per_cm3": [1e+18, 1e+19, 1e+20, 1e+21], "seebeck_coefficient_microvolt_per_K": {"300 K": [0, -2, -14, 3], "600 K": [0, 0, -2, 4], "900 K": [1, 1, 1, 7]}, "seebeck_coefficient_with_scattering_by_density_of_states_microvolt_per_K": {"300 K": [0, -2, -15, 6], "600 K": [1, 1, -1, 11], "900 K": [2, 2, 2, 16]}, "seebeck_coefficient_by_axis_microvolt_per_K": {"a": {"300 K": [-2, 3, 47, -46], "600 K": [-2, 1, 27, -19], "900 K": [-3, -1, 11, -73]}, "b": {"300 K": [-1, 3, 43, -32], "600 K": [-1, 2, 27, 20], "900 K": [-1, 0, 14, -35]}, "c": {"300 K": [0, -2, -15, 3], "600 K": [1, 0, -2, 4], "900 K": [1, 1, 0, 7]}}, "conductivity_over_relaxation_time_1e18_per_ohm_m_s": {"300 K": [30, 30, 31, 35], "600 K": [33, 33, 33, 34], "900 K": [34, 34, 34, 34]}, "conductivity_over_relaxation_time_by_axis_1e18_per_ohm_m_s": {"a": {"300 K": [0.73, 0.73, 0.66, 0.076], "600 K": [0.43, 0.43, 0.42, 0.12], "900 K": [0.32, 0.32, 0.32, 0.21]}, "b": {"300 K": [1.5, 1.5, 1.4, 0.11], "600 K": [0.95, 0.95, 0.93, 0.21], "900 K": [0.71, 0.71, 0.7, 0.38]}, "c": {"300 K": [88, 88, 92, 100], "600 K": [98, 98, 99, 100], "900 K": [100, 100, 100, 100]}}, "undoped_seebeck_coefficient_microvolt_per_K": {"300 K": 0, "600 K": 1, "900 K": 1}, "undoped_seebeck_coefficient_with_scattering_by_density_of_states_microvolt_per_K": {"300 K": 0, "600 K": 1, "900 K": 2}, "undoped_seebeck_coefficient_by_axis_microvolt_per_K": {"a": {"300 K": -2, "600 K": -2, "900 K": -3}, "b": {"300 K": -1, "600 K": -1, "900 K": -2}, "c": {"300 K": 0, "600 K": 1, "900 K": 1}}, "undoped_conductivity_over_relaxation_time_1e18_per_ohm_m_s": {"300 K": 30, "600 K": 33, "900 K": 34}, "undoped_conductivity_over_relaxation_time_by_axis_1e18_per_ohm_m_s": {"a": {"300 K": 0.73, "600 K": 0.43, "900 K": 0.32}, "b": {"300 K": 1.5, "600 K": 0.95, "900 K": 0.71}, "c": {"300 K": 88, "600 K": 98, "900 K": 100}}, "undoped_carriers_of_each_sign_per_cm3": {"300 K": 8.1e+19, "600 K": 1.6e+20, "900 K": 2.4e+20}, "fermi_level_above_the_conduction_band_bottom_eV": {"300 K": [0.0, 0.01, 0.03, 0.23], "600 K": [0.0, 0.01, 0.03, 0.22], "900 K": [0.0, 0.01, 0.03, 0.22]}, "conductivity_mass_in_electron_masses": {"300 K": [0.15, 0.15, 0.17, 0.81], "600 K": [0.27, 0.28, 0.3, 0.84], "900 K": [0.41, 0.41, 0.43, 0.9]}, "seebeck_mass_in_electron_masses": {"300 K": [1.1, 1.1, 0.9, null], "600 K": [0.73, 0.73, 0.67, null], "900 K": [0.61, 0.6, 0.57, 0.14]}, "highest_power_factor_over_relaxation_time_1e10_W_per_m_K2_s": {"300 K": 0.78, "600 K": 0.056}, "doping_at_that_power_factor_per_cm3": {"300 K": 2e+20, "600 K": 3e+20}, "seebeck_coefficient_at_that_power_factor_microvolt_per_K": {"300 K": -15, "600 K": -4}, "overlap_of_these_bands_eV": 0.01}, "ground_state": {"method": "r²SCAN", "program": "dft", "energy_above_hull_meV_per_atom": 118, "magnetic_order": "none"}, "notes_on_the_results": {"notes": ["The undoped crystal's own electrons and holes change the coefficient by 10 μV/K or more up to 10²⁰ per cm³ at 300 K, up to 10²⁰ at 600 K and up to 10²¹ at 900 K, and the second set's often at heavier doping and lower temperature too. Those values, of which some even have their sign reversed, hang on the overlap, and on giving electrons and holes the same relaxation time. r²SCAN can close a real gap. HSE06 gives these bands no gap.", "The bands have next to no gap or overlap, against a gap or overlap of under 0.05 eV without spin–orbit coupling. A narrow gap or an overlap can change much with the method, and these results with it. r²SCAN puts empty f bands too low and filled ones too high, so these results would be unreliable if the narrow f bands of La lay near a band edge, which this calculation doesn't tell.", "Within 0.3 eV of their bottom, the conduction bands have minima at the zone-boundary point k = (0, 1, 0.5) (one valley). Here k is in the reciprocal axes of the conventional cell. Valleys with a barrier of under 15 meV between them count as one. Where two bands cross, the interpolation can make the crossing look like a valley.", "The sums count the calculated bands' states within 1.2 eV of the band edges, with BoltzTraP2's limit on the Fermi function's argument (fd._FD_XMAX) set to 60. For the second set, our script finds the mean squared velocity at each energy in bins of 0.005 meV, on up to eight randomly shifted k-meshes.", "BoltzTraP2 interpolated the bands from 533 k-points that symmetry leaves distinct, and misses further points near the edges by about 2 meV. As a check, the sums were repeated with those further points in the interpolation, and on a coarser mesh of the interpolated bands, each time with other random shifts. That changes the given tables of Seebeck coefficients and conductivities by 2% or less, with a coefficient's size taken as at least 86 μV/K and at most 500.", "If the real crystal has a gap, even HSE06 may leave it too narrow or closed, since the structure was relaxed without one, which can move the bonds that set it.", "The undoped values hang on the overlap, and the coefficient above all on the assumption that electrons and holes have the same relaxation time.", "The values without an axis are for grains of all orientations side by side. It can conduct under 5% as well along a and along b as it does at best, so the coefficient there is of little use, and a few carriers of the other sign can set it.", "The highest power factor is sought among the dopings of 10¹⁷ to 10²¹ per cm³ that give the coefficient the carriers' own sign, and leave the Fermi level within 0.5 eV of the overlap. At 900 K there is no such doping. At 300 and 600 K its coefficient is under 100 μV/K in size, so the carriers' own conduction of heat would leave a poor thermoelectric.", "The remaining notes are on the crystal's structure and ground state.", "The ground state's bands, in r²SCAN, touch or overlap only slightly, and that functional can close a real gap."]}, "run_times": {"this_property": ["r²SCAN+SOC single point with band energies, 5 runs (20 atoms, 180 k-points): from 76 s (bands at 126 k-points) to 5.5 min (bands at 127 k-points) on 16 vCPUs, summing to 17 min.", "BoltzTraP2, band interpolation and Boltzmann transport, 3 runs (20 atoms, 6 bands): from 12 s (553 irreducible k-points) to 16 s (533 irreducible k-points) on 4 vCPUs (AMD EPYC), summing to 40 s.", "BoltzTraP2, band interpolation and search for valleys (20 atoms, 6 bands, 533 irreducible k-points): 11 s on 4 vCPUs (AMD EPYC).", "Together these used 4.7 vCPU-hours."]}}